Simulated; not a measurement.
{"formula": "Y2AtCl2", "space_group": "C2/m", "property": "electric field gradients and quadrupole couplings", "method": {"name": "r²SCAN+rVV10", "program": "dft", "known_error": "In our tests on 74 crystals, 83 quadrupole couplings of various elements lay typically 10% from the measured ones, and within 25% four times in five, though small ones can be far off."}, "notes": ["The gradients are for atoms at rest. Vzz is the tensor's principal value of largest size. A coupling is the size of eQVzz/h, for the isotope's tabulated quadrupole moment Q (Stone, IAEA, INDC(NDS)-0833, 2021). A site's number counts its element's sites in the structure's order.", "Spin–orbit coupling is left out, which can move the gradients at and beside At. In our tests it moved some heavy elements' by next to nothing, and Bi's in Bi₂Se₃ by over half.", "We haven't compared a gradient at At with measurement, so the known error doesn't cover it.", "The remaining notes are on the crystal's structure and ground state.", "Nearly all the compounds of At from which the hull is built are copies of like elements' compounds, so a missing competing phase is likelier than usual.", "Spin–orbit coupling, left out unless a result names it, is strong in At. In our r²SCAN tests it raised four astatides' formation energies by 0.2 eV per At atom, lowered KAtF₄'s by as much, and narrowed the astatides' gaps by up to 0.9 eV."], "caution": "Some of these results are doubtful; see the notes after them.", "structure": {"cell": {"a": 15.249, "b": 3.968, "c": 10.769, "beta": 116.59}, "sites": [["Y", "4i", 0.0917, 0, 0.4567], ["Y", "4i", 0.3718, 0, 0.2291], ["At", "4i", 0.1376, 0, 0.0158], ["Cl", "4i", 0.2747, 0, 0.3907], ["Cl", "4i", 0.4406, 0, 0.7345]], "relaxed_in": "r²SCAN+rVV10", "starting_structure": "a guess, made by putting other elements into another crystal's structure, with its cell estimated from like compounds, by learned potentials and a fit to DFT's volumes"}, "values": {"sites": {"Y1": {"Vzz_1e21_V_per_m2": 1.31, "asymmetry": 0.53}, "Y2": {"Vzz_1e21_V_per_m2": 1.85, "asymmetry": 0.38}, "At": {"Vzz_1e21_V_per_m2": 25.9, "asymmetry": 0.04}, "Cl1": {"Vzz_1e21_V_per_m2": -3.07, "asymmetry": 0.87, "Vzz_axis": "at 67° to its shortest bond (to Y)", "isotope": "35Cl", "quadrupole_coupling_size_MHz": 6.07, "highest_NQR_line_MHz": 3.4}, "Cl2": {"Vzz_1e21_V_per_m2": -1.39, "asymmetry": 0.77, "Vzz_axis": "at 79° to its shortest bond (to Y)", "isotope": "35Cl", "quadrupole_coupling_size_MHz": 2.74, "highest_NQR_line_MHz": 1.5}}}, "ground_state": {"method": "r²SCAN+rVV10", "program": "dft", "energy_above_hull_meV_per_atom": 4, "magnetic_order": "none"}, "notes_on_the_results": {"notes": ["By Löwdin's projections, Cl1's p orbital along the axis of Vzz holds 1.83 electrons, and the two across it 1.80 each on average; Cl2's p orbital along the axis of Vzz holds 1.82 electrons, and the two across it 1.80 each on average. These counts move charge from anions to cations, so they compare only between sites with like neighbours, and to about 0.03 electron. In our tests an imbalance of under 0.2 electron followed the gradient poorly.", "Where the asymmetry is near 1, Vzz's sign and axis say little.", "The remaining notes are on the crystal's structure and ground state.", "At its size, the gap in r²SCAN+rVV10 is typically 20 to 40% too narrow, by our tests, and can be under half the real one."]}, "run_times": {"this_property": ["r²SCAN+rVV10 single point with electric field gradients (10 atoms, 144 k-points): 15 s on 16 vCPUs (AMD EPYC).", "r²SCAN+rVV10 single point (10 atoms, 144 k-points): 20 s on 16 vCPUs (Intel Xeon).", "Together these used 9.3 vCPU-minutes."]}}